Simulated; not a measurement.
{"material": "A free film of monoclinic (P2₁/c) Hf0.5Zr0.5O2 with (111) faces, 5 layers of cations thick, at its crystal's own lattice, with 2 × (H2O taken up) on each face of the cell", "series": ["A free film of monoclinic (P2₁/c) Hf0.5Zr0.5O2 with (111) faces, 5 layers of cations thick, at its crystal's own lattice, with both faces ended alike. What changes is the ending.", "A free film of a compound in the phase monoclinic (P2₁/c) with (111) faces, 5 layers of cations thick, at its crystal's own lattice, with 2 × (H2O taken up) on each face of the cell. What changes is the compound.", "A free film of Hf0.5Zr0.5O2 with faces that come from the fluorite cube's {111}, 5 layers of cations thick, at its crystal's own lattice, with 2 × (H2O taken up) on each face of the cell. What changes is the phase and its face.", "A free film of monoclinic (P2₁/c) Hf0.5Zr0.5O2 with (111) faces, 5 layers of cations thick, at its crystal's own lattice, with n × (H2O taken up) on each face of the cell. What changes is the number n."], "method": "Plane-wave PAW DFT in VASP 6.6.1, with static nuclei and a 600 eV cutoff, on a neutral periodic film of Zr10Hf10O44H8 with 14 Å of vacuum and a dipole correction. It was cut from the crystal's r²SCAN+rVV10 structure (indexed on a cell of 5.107, 5.209 and 5.268 Å at 90.0°, 99.2° and 90.0°), with a face of 7.295 × 7.409 Å at 115.0°. Hf and Zr fill alternate planes, which cross the film. Energies are on a 1×2 k-mesh that is shifted off Γ. Levels are on a 2×2 one with Γ, which can miss a band's edge, and so are HSE06's energies, as differences from r²SCAN+rVV10's. One-shot HSE06 is HSE06's energy and levels on r²SCAN+rVV10's orbitals, without self-consistency. There is no vibrational energy, substrate or electrode. The learned potential PET-MAD, with an electrostatic term of ours, relaxed 1086 arrangements of a face on 1 cut of the crystal, with the inside held, and then 48 whole films. With its steps, r²SCAN+rVV10 relaxed 3 structures, and this is the lowest that keeps the phase. The others ended +0.03 and +0.09 eV from it. No larger cell was searched, and no other phase unless the film fell into it. Every atom was free, with no symmetry. The other functionals' values are single points on that structure and on its crystal's. By our own marks, a film keeps its phase if at most a twentieth of its middle layers' bonds break, as few are new, and as vectors they lie within 0.42 Å of the crystal's on average. A bond that moves by over 1.2 Å counts as broken.", "known_errors": ["r²SCAN+rVV10's adsorption energies of water, with no vibrations, against 10 heats measured on oxides' powders: 39% off on average (our mark is 25%), and 10 are too large in size; the changes between them are 59% off (mark 50%), and 26 of 33 go the right way. This missed our marks.", "r²SCAN+rVV10's adsorption energies of water and ammonia, with no vibrations, against 6 from thermal desorption off single faces of TiO2 and MgO: 24% off on average (our mark is 25%), and 5 are too large in size; the changes between them are 40% off (mark 50%), and 6 of 6 go the right way. This met our marks.", "r²SCAN+rVV10's surface energies with water, against 7 measured on powders: 62% off on average (our mark is 25%), and 0 are too large in size; the changes between them are 92% off (mark 50%), and 13 of 17 go the right way. This missed our marks.", "The crystals' ionisation energies in HSE06, one-shot or self-consistent, against 9 from photoemission on oxides and GaN: 7% off on average (our mark is 10%), and 3 are too large in size; the changes between them are 71% off (mark 50%), and 24 of 27 go the right way. This missed our marks.", "A search with twice the effort, from another seed, found a lower form, by over 0.02 J/m², in 3 of 34 films with an ending or moved ions that keep their phase. The largest gain was 0.09 J/m², or 8% of their mean surface energy.", "The records give the forms so found, but a film with no such start may have missed as much.", "With hydrogen on the faces, the levels depend on which of several nearly tied arrangements is lowest. In 33 of our first 94 watered films with several forms, those within 0.1 eV of each other differed by over 0.5 eV in the vacuum's step, and by up to 1.9 eV, or 30% of an ionisation energy.", "In PBEsol, Quantum ESPRESSO's energies for each area differ from VASP's by 1.1% on average, in 82 of our bare films.", "On average over the 306 of our bare Hf0.5Zr0.5O2 films that had both, one-shot HSE06 differs from self-consistent HSE06 by 0.2% in the energy for each area, +0.05 eV (+0.6%) in the ionisation energy and +0.13 eV (+2.4%) in the gap."], "thickness_at_the_crystal's_density_nm": 1.41, "r²SCAN+rVV10_phase": "Of the 56 bonds that its middle has as cut, it has broken 0, and it has made 0 new. As vectors they lie 0.04 Å from the crystal's. The coordination there is 6.7. So it keeps its phase.", "energies": {"about": "The film's energy over that of its crystal and the gases, for the area of its two faces, so it's their mean. The cell takes up 4 H2O, as free molecules at 0 K.", "surface_energy_J_per_m2": {"r²SCAN+rVV10": 0.493, "r²SCAN": 0.36, "PBEsol": 0.289, "LDA": 0.244, "one-shot HSE06": 0.363, "spread_as_percent_of_the_main_value": 51}, "the_compound's_usual_phase": "monoclinic (P2₁/c)", "the_film's_energy_over_that_phase's_crystal_and_the_gases_meV_per_cation": {"r²SCAN+rVV10": 150.8, "r²SCAN": 109.9, "PBEsol": 88.4, "LDA": 74.7, "one-shot HSE06": 111.1}, "coverage": "4.08 × (H2O taken up) per nm²", "energy_of_the_change_from_the_bare_film_eV": {"for": "each (H2O taken up)", "r²SCAN+rVV10": -1.758, "r²SCAN": -1.607, "PBEsol": -1.606, "LDA": -2.04, "one-shot HSE06": -1.422, "methods_agree_on_the_sign": "yes"}}, "r²SCAN+rVV10_stress": {"about": "The film's stress beyond its crystal's, as the mean of its two faces. It's positive where a face would shrink, and x is along the cell's first axis.", "surface_stress_N_per_m": {"xx": 4.06, "yy": 0.56, "xy": -0.8}}, "levels_eV": {"the_top's_vacuum_over_the_bottom's": {"r²SCAN+rVV10": 0.04, "r²SCAN": 0.04, "PBEsol": 0.04, "LDA": 0.04}, "about_the_edges": "Against the vacuum beside each face. The film's own edges are its last filled and first empty levels, wherever in the film they lie. The crystal's edges are those of the bulk, placed by the mean potential at the middle layers' cations, so they leave out surface states and confinement.", "the_film's_own_edges": {"r²SCAN+rVV10": {"top": {"ionisation_energy": 6.85, "electron_affinity": 2.46}, "bottom": {"ionisation_energy": 6.81, "electron_affinity": 2.42}, "gap": 4.39}, "one-shot HSE06": {"top": {"ionisation_energy": 7.58, "electron_affinity": 2.01}, "bottom": {"ionisation_energy": 7.55, "electron_affinity": 1.97}, "gap": 5.58}}, "the_crystal's_edges": {"r²SCAN+rVV10": {"top": {"ionisation_energy": 6.87, "electron_affinity": 2.61}, "bottom": {"ionisation_energy": 6.84, "electron_affinity": 2.57}, "gap": 4.27}, "one-shot HSE06": {"top": {"ionisation_energy": 7.6, "electron_affinity": 2.16}, "bottom": {"ionisation_energy": 7.57, "electron_affinity": 2.12}, "gap": 5.45}}, "change_in_the_crystal's_ionisation_energy_from_the_bare_film_as_the_faces'_mean": {"r²SCAN+rVV10": -0.42, "one-shot HSE06": -0.42, "methods_agree_on_the_sign": "yes"}}, "r²SCAN+rVV10_structure": {"about": "Coordinations are Hoppe's effective ones, with their weighted bond lengths. An anion's charge is Bader's, with its hydrogens'. A face's anions are those down to 1.2 Å under its outer layer of cations.", "space_group_within_0.05_A": "P1", "its_cut_leaves_two_like_faces": true, "the_crystal": {"coordination": 6.7, "bond_A": 2.134, "bader_charge_e": 2.66, "anions": ["4 O on 3 cations at 2.09 Å, -1.31 e", "4 O on 4 cations at 2.20 Å, -1.36 e"]}, "layers_of_cations_from_the_top": {"coordination": [6.3, 6.6, 6.7, 6.6, 6.3], "bond_A": [2.132, 2.129, 2.133, 2.13, 2.129], "bader_charge_e": [2.66, 2.66, 2.66, 2.66, 2.66]}, "spacings_between_them_A": [2.835, 2.829, 2.83, 2.832], "their_changes_from_the_crystal's_percent": [0.4, 0.2, 0.2, 0.3], "each_face's_anions_and_any_foreign_ones_inside": {"top": ["1 O on 2 cations at 2.07 Å, -1.32 e", "4 O on 3 cations at 2.13 Å, -1.32 e", "2 O on 4 cations at 2.20 Å, -1.35 e", "1 OH on 1 cation at 2.10 Å, -0.68 e", "1 OH on 2 cations at 2.13 Å, -0.67 e", "1 OH2 on 1 cation at 2.22 Å, -0.00 e"], "bottom": ["1 O on 2 cations at 2.07 Å, -1.32 e", "4 O on 3 cations at 2.13 Å, -1.32 e", "2 O on 4 cations at 2.20 Å, -1.35 e", "1 OH on 1 cation at 2.08 Å, -0.68 e", "1 OH on 2 cations at 2.12 Å, -0.67 e", "1 OH2 on 1 cation at 2.20 Å, +0.00 e"]}, "cell_A": [[7.295, 0.0, 0.0], [-3.13, 6.715, 0.0], [0.0, 0.0, 30.3]], "fractional_positions": {"H": "0.7729 0.4443 0.7698; 0.5411 0.6013 0.7517; 0.4716 0.3023 0.7394; 0.4776 0.7770 0.7348; 0.0876 0.3802 0.2640; 0.0900 0.8484 0.2599; 0.0240 0.5558 0.2480; 0.7885 0.7138 0.2302", "O": "0.7044 0.4789 0.7464; 0.4257 0.6306 0.7431; 0.3351 0.2370 0.7258; 0.9849 0.3407 0.7141; 0.5332 0.9816 0.7112; 0.9554 0.8604 0.7041; 0.1797 0.6802 0.6719; 0.5743 0.5238 0.6644; 0.1312 0.1683 0.6543; 0.7687 0.2715 0.6470; 0.7054 0.9102 0.6306; 0.3484 0.0060 0.6232; 0.9005 0.6589 0.6169; 0.2963 0.5043 0.6111; 0.5356 0.3362 0.5753; 0.9383 0.1769 0.5682; 0.4836 0.8231 0.5625; 0.1461 0.9308 0.5529; 0.0540 0.5610 0.5389; 0.7134 0.6688 0.5312; 0.2623 0.3240 0.5217; 0.6609 0.1621 0.5163; 0.9003 0.9950 0.4821; 0.2987 0.8279 0.4757; 0.8465 0.4832 0.4683; 0.5121 0.5913 0.4600; 0.4201 0.2215 0.4460; 0.0754 0.3283 0.4367; 0.6224 0.9739 0.4291; 0.0257 0.8210 0.4231; 0.2649 0.6532 0.3877; 0.6604 0.4934 0.3809; 0.2115 0.1461 0.3761; 0.8600 0.2415 0.3678; 0.7969 0.8807 0.3516; 0.4289 0.9845 0.3448; 0.9863 0.6273 0.3336; 0.3807 0.4771 0.3271; 0.6057 0.2985 0.2948; 0.0288 0.1723 0.2862; 0.5747 0.8103 0.2851; 0.2279 0.9131 0.2730; 0.1398 0.5271 0.2564; 0.8562 0.6777 0.2535", "Hf": "0.2620 0.9858 0.6880; 0.8164 0.0609 0.6876; 0.6221 0.6445 0.5996; 0.1811 0.7144 0.5949; 0.9832 0.3056 0.5036; 0.5490 0.3786 0.5022; 0.3468 0.9634 0.4121; 0.9080 0.0341 0.4087; 0.2848 0.7046 0.3151; 0.7071 0.6186 0.3141", "Zr": "0.8533 0.5360 0.6852; 0.2754 0.4504 0.6843; 0.6532 0.1201 0.5899; 0.2137 0.1906 0.5865; 0.0124 0.7758 0.4965; 0.5772 0.8480 0.4951; 0.3803 0.4400 0.4039; 0.9382 0.5078 0.3991; 0.2986 0.1684 0.3105; 0.7451 0.0922 0.3102"}}, "run_times": ["a crystal's r²SCAN+rVV10 relaxation in VASP, with steps from PET-MAD (12 atoms): 255 s on 16 vCPUs (AMD EPYC).", "a search of the faces with the learned potential PET-MAD, 5 runs (60 to 72 atoms): 207 to 920 s each on 16 vCPUs (AMD EPYC, Intel Xeon).", "a film's r²SCAN+rVV10 relaxation in VASP, with steps from PET-MAD, 4 runs (60 to 72 atoms): 554 to 931 s each on 16 vCPUs (AMD EPYC, Intel Xeon).", "relaxations with the learned potential PET-MAD, 3 runs (60 to 72 atoms): 32 to 81 s each on 8 vCPUs (AMD EPYC, Intel Xeon).", "a film's single points in VASP, in r²SCAN+rVV10, r²SCAN, PBEsol and the LDA, with Bader's charges by critic2, 2 runs (60 to 72 atoms): 1,088 to 1,154 s each on 16 vCPUs (AMD EPYC, Intel Xeon).", "a film's one-shot HSE06 single point in VASP, after one in r²SCAN+rVV10 (72 atoms): 982 s on 32 vCPUs (AMD EPYC).", "a crystal's single points in VASP, in r²SCAN+rVV10, r²SCAN, PBEsol and the LDA, with Bader's charges by critic2 (12 atoms): 268 s on 8 vCPUs (AMD EPYC).", "a crystal's one-shot HSE06 single point in VASP, after one in r²SCAN+rVV10, 2 runs (12 atoms): 210 to 264 s each on 8 vCPUs (AMD EPYC).", "a crystal's single points in VASP, in r²SCAN+rVV10, r²SCAN, PBEsol and the LDA, with Bader's charges by critic2 (12 atoms): 322 s on 16 vCPUs (AMD EPYC).", "a film's one-shot HSE06 single point in VASP, after one in r²SCAN+rVV10 (60 atoms): 1,545 s on 16 vCPUs (AMD EPYC).", "a molecule's r²SCAN+rVV10 relaxation in VASP, and its single points in the other functionals (3 atoms): 457 s on 16 vCPUs (AMD EPYC)."]}